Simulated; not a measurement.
{"title": "A matched pair for the selective deposition of SiO₂: SiH₃(NiPr₂), with no inhibitor, on W(110) and on SiO₂", "precursor": "SiH₃(NiPr₂) [(diisopropylamino)silane]", "series": ["Selective deposition: SiH₃(NiPr₂) [(diisopropylamino)silane], with no inhibitor, on two surfaces. The first is each member in turn, and the second is amorphous SiO₂ with 4.1 OH per nm²", "Selective deposition: each precursor, with no inhibitor, on two surfaces. The first is bare W(110), and the second is amorphous SiO₂ with 4.1 OH per nm²"], "method": "Plane-wave PAW DFT, on periodic slabs. Learned potentials quenched any glass and proposed the poses and paths, and r²SCAN+rVV10 refined the lowest, so it gives the structures, bond lengths and charges. The other functionals' energies are single points on those structures, with hybrids only where the slab has a gap. A lower pose or path may exist, and only a few sorts of first reaction were searched.", "known_errors": "Such calculations failed our test of whether they predict a measured selectivity. A kinetic rule, which we fixed beforehand, turned their energies into a call of growth on one surface, on the other, or with no selectivity. It was right for 22 of 50 published cases (44%), where always saying “no selectivity” is right for 25. Of the 25 selective cases it got 6 and had 3 backwards, and it called 9 of the other 25 selective. Where all the functionals agreed it was right for 19 of 38. On 24 further cases it got 11, as does that same guess. This tests the slabs, the energies and that rule together, and says nothing of any one energy's accuracy. The simpler comparisons of rates that are given here weren't tested themselves, and neither they nor the methods' agreement should be read as a forecast of whether or where a film grows. Each surface is one small, ideal patch, which is taken to stay as it is. A rate is that of the most reactive site that was found, however scarce, so a face with few such sites can seem as reactive as one with many. Steps, grain boundaries, dirt, later reactions, the precursor's decomposition in the gas and the growth of nuclei are left out, so a ratio of first steps' rates isn't a film's selectivity. This method's transition states missed our check against measurements: r²SCAN+rVV10 put 18 of 19, mostly of small molecules on silicon and metals, lower against the gas than experiments do, and was off by 0.38 eV on average (76% of their mean size, or 3.7 decades in a rate at 250 °C), and rev-vdW-DF2 by 0.30 eV (59%). A second check judged r²SCAN+rVV10's mean errors by pass marks that we fixed beforehand. Its measurements are mostly of small molecules, and its desorptions mostly of weakly bound ones, near 200 K. The 55 free-energy barriers to desorption from metals were 22% off, mostly too high, which passes, but is no better than guessing one value for all (rev-vdW-DF2 was 30% off, mostly too low, and misses). Without Au and Ag r²SCAN+rVV10's error is 32%, which would miss. The 31 on bare oxides and graphite were 18% off, which passes (rev-vdW-DF2 was 29% off, and misses). The 20 prefactors of desorption were 1.5 decades off, mostly too high, which only just passes, but is no better than guessing one value for all. The 16 free-energy barriers to a first reaction on metals were 26% off, mostly too low, which misses (rev-vdW-DF2 was 26% off, mostly too low, and misses). The 14 free-energy barriers to a layer's decomposition on metals were 51% off, mostly too high, which misses, and is no better than guessing one value for all (rev-vdW-DF2 was 50% off, and misses). The worst was four times too high, in a perfect layer that left its fragments no free site, and 3 more layers gave no value. The 10 chances that a precursor reacts at a collision were 4.2 decades off, too high in 8, which misses, and is no better than guessing one value for all (rev-vdW-DF2 was 4.0 decades off, too high in 8, and misses). About half of those references are our estimates from the dose that saturates a face, whereas the calculation is for its best site. The 12 chances that H₂ or CH₄ reacts at a collision with a metal were 1.6 decades off, too high in 12, which passes (rev-vdW-DF2 was 1.0 decades off, too high in 10, and passes). The 43 full layers' densities were 27% off, which misses. On metals the outcome was right for 42 of 43 molecules that react on heating, and 18 of 27 that leave whole, which misses. Another 5 of its slowest cases hadn't ended. No rate was checked for a precursor of Mo, Ru or Hf, on a native oxide, or for any precursor on a layer. The SiO₂ slab isn't in its lowest form. The values here count from the slab as it was prepared, unless they say otherwise.", "definitions": "Energies are electronic ones, in eV, with no zero-point term. A binding energy, a top and a reaction energy count from the surface and the molecule apart, and are negative where they lie lower. A reaction's top is its highest saddle, or what stands in for one, and its products may lie higher still. Its barrier is that top above the whole molecule's bound state, as it's given. No barrier was searched between that state and the gas or a path's start, so the desorption barrier is taken as the binding's size. A reaction's values are those of the site where its path was followed, and its product may lie lower at another. A table of the fastest reaction's rates takes each method's own fastest at each temperature. A star marks what is bound to the surface, and ·H a molecule or ligand that has taken up a hydrogen.", "rates": {"about": "Rates are by transition-state theory, from each named method's energies on r²SCAN+rVV10's structures, with a value for each temperature. The spread is the range of the methods' logarithms. rev-vdW-DF2 and optB88-vdW are close kin, so their agreement shows little. Gases are ideal, with their translation, rigid rotation, symmetry number and spin. Calculated vibrations are r²SCAN+rVV10's harmonic ones, of the whole molecule and of the surface's light atoms that it engages. A small imaginary one counts as real, and any under 50 cm⁻¹ is raised to that. Estimated vibrations come from a rule of ours, which turns a gas's rigid motions into soft vibrations and is fitted to calculated ones, so their prefactors are only typical ones. On 919 calculated states, most of them outside that fit, it misses the free energy's thermal part by 12% on average (about 13-fold in a rate at 280 °C), and by far more with bulky ligands, so it's shifted to match a like calculated state where there is one. Every site is taken to cover 0.2 nm², to match the calculated one, to ignore its neighbours and to trap each molecule that strikes it while it's empty. Desorption follows from that by detailed balance. “At once” marks a constant over kT/h, about 10¹³ s⁻¹, where this theory fails and no spread is given. A reaction's rate is how fast an unreacted site is converted for good, if that were its only reaction. A product can fall back until its by-product leaves, or until a further step uses it up, which is assumed to take a second. Only the time that a site spends unreacted is counted, so a rate can exceed that step's. A reaction with no barrier, whose product lies below the bound molecule, is taken straight from the gas, with no wait as that molecule, so its rate is an upper limit. An H atom that splits off an arriving molecule on a metal is assumed not to return. The rate includes the wait for a molecule, so it can't exceed the collisions, and methods that all reach that limit may still differ on the barrier. Tunnelling, other conformers and a weakly bound molecule's free gliding are left out, so the spread isn't the whole error. These are single steps on an ideal face, and not rates of growth.", "celsius": [150, 250, 350], "pressures_Pa": {"precursor": 10}}, "surfaces": {"W(110)": {"is": "bare W(110)", "work_function_eV": {"r²SCAN+rVV10": 4.99}}, "SiO₂": {"is": "amorphous SiO₂ with 4.1 OH per nm²", "note": "This is one patch of 1.5 nm² of one glass, whose sites differ from each other and from other patches'. It has strained small rings, and hollows about 5 Å deep.", "its_form_here": "These are the values of another form of the surface, 0.02 eV below the prepared one in r²SCAN+rVV10, to which it relaxed once a molecule was taken off.", "slab's_band_edges_from_the_vacuum_eV": {"r²SCAN+rVV10": {"highest_filled": -7.93, "lowest_empty": -1.73}, "HSE06-D3(BJ)": {"highest_filled": -8.87, "lowest_empty": -1.54}}}}, "precursor_on_the_clean_surfaces": {"W(110)": {"cell": "1.13 nm², 64 atoms before the gas, 3×3 k-points and 510 eV", "whole_molecule": {"held_by": "3 bonds between its Si and the face's W and 3 bonds between its H and the face's W", "shortest_distances_Å": {"its Si to the face's W": 2.49, "its H to the face's W": 1.8}, "its_most_stretched_bond": "Si–H, by 18%", "bader_charge_of_the_bound_molecule_e": -0.64, "binding_energy_eV": {"r²SCAN+rVV10": -3.71, "rev-vdW-DF2": -3.17, "optB88-vdW": -3.0, "spread": "0.71 eV (19%)"}, "vibrations": "calculated", "desorption": {"log10_prefactor_per_second_at_250_C": 19.0, "log10_rate_constant_per_second": {"r²SCAN+rVV10": [-24.8, -16.4, -10.8], "rev-vdW-DF2": [-18.4, -11.2, -6.4], "optB88-vdW": [-16.5, -9.7, -5.1], "spread": [8.3, 6.7, 5.7]}}}, "fastest_reaction_by_r²SCAN+rVV10_at_250_C": {"equation": "SiH₃(NiPr₂) → SiH₂(NiPr₂)* + H*", "doubts": ["Some of these results are doubtful; see the notes after them."], "sort": "scission of its Si–H bond", "bader_charge_of_the_gas's_atoms_at_its_end_e": -0.89, "vibrations": "calculated", "notes_on_the_results": {"doubts": ["No barrier was found on the path to its product, so its rate is an upper limit."]}}, "log10_rate_of_the_fastest_reaction_per_site_per_second": {"r²SCAN+rVV10": [4.3, 4.3, 4.3], "rev-vdW-DF2": [4.3, 4.3, 4.3], "optB88-vdW": [4.3, 4.3, 4.3], "spread": [0.0, 0.0, 0.0]}, "other_reactions": [{"equation": "SiH₃(NiPr₂) → SiH₃* + NiPr₂*", "doubts": ["Some of these results are doubtful; see the notes after them."], "r²SCAN+rVV10": {"top_eV": -3.14}, "notes_on_the_results": {"doubts": ["At 250 °C its product mostly falls back.", "Its reaction energy is that of a lower form of the product, to which no way was calculated."]}}]}, "SiO₂": {"cell": "1.45 nm², 101 atoms before the gas, 1×1 k-points and 540 eV", "whole_molecule": {"held_by": "1 hydrogen bond between its N and the face's H", "shortest_distances_Å": {"its N to the face's H": 1.6}, "bader_charge_of_the_bound_molecule_e": 0.12, "binding_energy_eV": {"r²SCAN+rVV10": -1.1, "rev-vdW-DF2": -1.06, "optB88-vdW": -1.37, "HSE06-D3(BJ)": -1.13, "ωB97M-V": -1.09, "spread": "0.31 eV (28%)"}, "vibrations": "calculated", "desorption": {"log10_prefactor_per_second_at_250_C": 19.4, "log10_rate_constant_per_second": {"r²SCAN+rVV10": [7.3, 9.7, 11.2], "rev-vdW-DF2": [7.8, 10.0, 11.5], "optB88-vdW": [4.0, 7.0, 9.0], "HSE06-D3(BJ)": [6.9, 9.3, 10.9], "ωB97M-V": [7.4, 9.7, 11.3], "spread": [3.8, 3.0, 2.5]}}}, "fastest_reaction_by_r²SCAN+rVV10_at_250_C": {"equation": "O–H* + SiH₃(NiPr₂) → O–SiH₃* + HNiPr₂", "sort": "exchange of its NiPr₂ with the face's O–H", "lengths_at_its_top_Å": {"O–H, parting": 2.19, "H–N, forming": 1.02, "Si–O, forming": 1.8}, "barrier_eV": {"r²SCAN+rVV10": 0.22, "rev-vdW-DF2": 0.26, "optB88-vdW": 0.29, "HSE06-D3(BJ)": 0.21, "ωB97M-V": 0.2, "spread": "0.09 eV (41%)"}, "top_eV": {"r²SCAN+rVV10": -0.88, "rev-vdW-DF2": -0.79, "optB88-vdW": -1.09, "HSE06-D3(BJ)": -0.92, "ωB97M-V": -0.89, "spread": "0.30 eV (34%)"}, "reaction_energy_with_the_by_product_in_the_gas_eV": {"r²SCAN+rVV10": -0.7, "rev-vdW-DF2": -0.66, "optB88-vdW": -0.7, "HSE06-D3(BJ)": -0.69, "ωB97M-V": -0.69, "spread": "0.04 eV (6%)"}, "desorption_barrier_of_the_by_product_eV": {"r²SCAN+rVV10": 0.43, "rev-vdW-DF2": 0.38, "optB88-vdW": 0.67, "HSE06-D3(BJ)": 0.51, "ωB97M-V": 0.5, "spread": "0.29 eV (67%)"}, "vibrations": "calculated", "log10_prefactor_per_second_at_250_C": 12.5}, "log10_rate_of_the_fastest_reaction_per_site_per_second": {"r²SCAN+rVV10": [4.3, 3.9, 3.0], "rev-vdW-DF2": [4.2, 3.3, 2.4], "optB88-vdW": [4.3, 4.3, 4.1], "HSE06-D3(BJ)": [4.3, 4.1, 3.4], "ωB97M-V": [4.3, 4.0, 3.1], "spread": [0.1, 1.0, 1.7]}, "other_reactions": [{"equation": "O–H* + SiH₃(NiPr₂) → O–SiH₂(NiPr₂)* + H₂", "r²SCAN+rVV10": {"top_eV": 0.51, "reaction_energy_with_the_by_product_in_the_gas_eV": -1.54, "the_same_with_the_product_settled_to_a_lower_form_which_the_rates_do_not_use_eV": -1.64}}]}}, "comparison": {"about": "These are calculated steps on ideal slabs, and no forecast of whether or where a film grows, even where the methods agree. A rule that we built on such steps called 22 of 50 published cases of selective deposition rightly (44%), where always saying “no selectivity” gets 25. What follows comes from the same states as the rates above. The precursor's uptake is how often an empty site gains it for at least a second. Where the bound molecule stays that long, every collision is assumed to count, less any that a calculated saddle before that state turns back. Otherwise it's the collisions times the chance of its likeliest reaction that leaves its central atom there. It has a range where a product can fall back or carry that atom off, or where the whole molecule, if it ignored its neighbours, would fill most sites but leaves within a second, as the further step that uses that state up takes a second or no time. Where r²SCAN+rVV10 has a by-product leave within that second, its calculated exit is the further step, and gives no range.", "log10_of_the_precursor's_uptake_on_W(110)_over_that_on_SiO₂": {"r²SCAN+rVV10": [0.0, 0.4, 1.2], "rev-vdW-DF2": [0.1, 1.0, 1.9], "optB88-vdW": [0.0, 0.0, 0.1], "spread": [0.1, 1.0, 1.8]}, "at_250_C": "By r²SCAN+rVV10, on W(110) the precursor binds by 3.7 eV and stays, and is assumed to be taken up at every collision, which is an upper limit, as any barrier on its way in is left out. On SiO₂ the precursor is taken up by reacting (O–H* + SiH₃(NiPr₂) → O–SiH₃* + HNiPr₂), at about 10^4 s⁻¹. Its calculated uptake is within tenfold on the two by r²SCAN+rVV10 and optB88-vdW, but at least tenfold faster on W(110) by rev-vdW-DF2. It's over 1 s⁻¹ on both by all 3 methods."}, "run_times": {"about": "Measured hours of all the calculations that this pair draws on, most of which other records share. A card is a GPU.", "programs": ["dft", "dft", "PET-MAD-S 1.6.0", "simple-dftd3 1.7"], "r²SCAN+rVV10": {"core_hours": 260.22}, "rev-vdW-DF2": {"core_hours": 21.24}, "optB88-vdW": {"core_hours": 20.28}, "HSE06-D3(BJ)": {"core_hours": 17.78}, "ωB97M-V": {"core_hours": 60.2, "card_hours": 0.01}, "searches, and other runs": {"core_hours": 96.24, "card_hours": 0.07}}}